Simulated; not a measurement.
{"formula": "ThO2", "space_group": "Fm-3m", "property": "the gap and the moments in a hybrid functional", "method": {"name": "a hybrid functional, starting from the crystal as relaxed in r²SCAN", "program": "dft", "settings": {"hybrid": "B3LYP"}, "run_in": "B3LYP", "as_run": ["The DFT code calculated the crystal as relaxed in r²SCAN, with no atom moved, in B3LYP, which has 20% exact exchange at every range, with parameters fitted to molecules."], "in_general": "Bands and any moments are made self-consistent in the hybrid from the ground state's magnetic order, with atoms held and without spin–orbit coupling. The less a crystal screens, the more exact exchange it needs. In our tests against 125 nonmagnetic solids' measured gaps, HSE06 was mostly nearer where PBE0 gave under 5 eV, which averaged 0.5 too wide. PBE0 was nearer above. Beyond 6.5 eV both fell short. The DFT code gives the levels and the moments, and our own scripts find the band edges among them."}, "notes": ["The DFT code calculated the crystal as relaxed in r²SCAN, with no atom moved, in B3LYP, which has 20% exact exchange at every range, with parameters fitted to molecules."], "values": {"band_gap_by_B3LYP_in_eV": 6.49}, "structure": {"cell": {"a": 5.602}, "sites": [["Th", "4a", 0, 0, 0], ["O", "8c", 0.25, 0.25, 0.25]], "relaxed_in": "r²SCAN", "starting_structure": "a measured one from the Crystallography Open Database"}, "notes_on_the_results": {"notes": ["Band gap (B3LYP): 6.49 eV, indirect, from a point near k = (0.52, 0.52, 0) to a point near k = (0.66, 0.66, 0). At their nearest, the two edges' k-points lie 0.22 Å⁻¹ apart. The least direct gap is 6.58 eV, at a point near k = (0.6, 0.6, 0). r²SCAN's own gap is 4.91 eV, and its least direct gap is 4.99 eV. Here k is in the reciprocal axes of the conventional cell."]}, "run_times": {"this_calculation": ["B3LYP single point with band energies (3 atoms, 5×5×5 k-mesh, bands at 5 k-points): 5 s on 16 vCPUs (Intel Xeon)."]}}